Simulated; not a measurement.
{"formula": "EuCuScTe3", "space_group": "Cmcm", "property": "refractive index and optical absorption", "method": {"name": "r²SCAN+rVV10 by independent particles, moved to HSE06's gap, without excitons, local fields, phonons or spin–orbit coupling", "program": "dft", "known_error": "Our tests don't cover a spectrum that fails its checks."}, "notes": ["Coordinates of k are in the reciprocal axes of the conventional cell.", "The remaining notes are on the crystal's structure and ground state.", "r²SCAN can make the volume of a compound of divalent Eu 5% too small.", "r²SCAN puts europium's filled 4f states too high, so the real gap may be much wider than r²SCAN's.", "r²SCAN+rVV10 can choose the wrong magnetic order, or give one to a crystal that really has none."], "caution": "Some of these results are doubtful; see the notes after them.", "structure": {"cell": {"a": 4.211, "b": 14.063, "c": 10.856}, "sites": [["Eu", "4c", 0, 0.2423, 0.25], ["Cu", "4c", 0, 0.5302, 0.25], ["Sc", "4a", 0, 0, 0], ["Te", "4c", 0, 0.9206, 0.25], ["Te", "8f", 0, 0.3606, 0.5572]], "relaxed_in": "r²SCAN+rVV10", "starting_structure": "a calculated one from the Alexandria database"}, "values": {"refractive_index_at_589_nm": null, "onset_of_direct_absorption_at_1_per_μm_eV": null}, "ground_state": {"method": "r²SCAN+rVV10", "program": "dft", "energy_above_hull_meV_per_atom": 0, "magnetic_order": "ferromagnetic", "kind_of_order_is_decided_in_this_method": false}, "notes_on_the_results": {"notes": ["The unshifted direct gap is under 0.15 eV. The dipoles grow as one over that gap, and a shift doesn't shrink them, so the absorption near the edge can be far too high. So none of the figures in these notes is given as a value.", "Optical spectrum by independent particles, in the DFT code with r²SCAN+rVV10, without excitons, local fields, phonons or spin–orbit coupling. Every transition is moved up by 0.82 eV, which makes the least direct gap 0.95 eV, as in HSE06. The band gap in HSE06 is 0.67 eV, and without phonons nothing is absorbed between the two.", "The transition across r²SCAN+rVV10's least direct gap, at a point near k = (0, 0.78, 0), is forbidden or nearly so: its Kane energy 2|p|²/m is under 0.01 eV. The first one at that point whose mean Kane energy is 1 eV or more lies 1.61 eV higher.", "Averaged over polarisations, absorption reaches 1 per μm (10⁴ cm⁻¹) at 0.99 eV, which is 0.32 eV above the band gap of 0.67 eV, and 10 per μm at 1.90 eV. At 589 nm (2.10 eV) it is 9.3 per μm.", "The polarisations' onsets lie close together: their spread, from where one reaches 1 per μm to where all do, is 0.07 eV.", "Up to 8 eV, the mean ε₂, smoothed by 0.1 eV, has peaks of 4.0 at 1.2 eV, 3.7 at 1.9 eV, 11 at 3.3 eV and 11 at 5.0 eV.", "With the ions held, the mean permittivity is 10.74 in the static limit, for a long-wave index of 3.28 and a birefringence of 0.172. At 589 nm the mean refractive index is 3.21 (3.17 along a, 3.19 along b and 3.28 along c), with a birefringence of 0.105. That photon's energy lies above the direct gap, so the index there is the real part of a complex one, and can change fast with the wavelength. The mean index rises by 0.3424 from 656 to 486 nm, for an Abbe number of 6.5, which doesn't count, since the crystal absorbs at or near those wavelengths.", "Sunlight (AM1.5G) offers 61.1 mA/cm² above the band gap of 0.67 eV, of which a film 500 nm thick on a mirror, with no reflection at its front, absorbs 49.2 by direct transitions. With only the radiative loss of a perfect absorber with that gap, the film's efficiency would be 17.6%.", "The shift exceeds the gap that it corrects, so the strength of the absorption near the edge is uncertain. In a magnet one shift for all transitions is crude, and those within an ion's own shell, which colour many such crystals, are missing. If p, d or f levels of Te form a band edge, spin–orbit coupling mixes them, which can brighten a weak or forbidden transition, though not one that parity forbids. r²SCAN+rVV10 misplaces the f levels of Eu, so the transitions from or to them are unreliable.", "The remaining notes are on the crystal's structure and ground state.", "The magnetic order is undecided, since the lowest states are too close to rank with confidence."]}, "run_times": {"this_property": ["HSE06 single point with band energies, 3 runs (12 atoms, 24 k-points, spin-polarised): from 80 s to 82 s (both of those: bands at 6 k-points) on 16 vCPUs (Intel Xeon), summing to 4.0 min.", "PBEsol+U single point, 2 runs (12 atoms, 10 k-points, spin-polarised): 17 s each on 4 vCPUs (Intel Xeon).", "PBEsol+U search for the lowest filling of the orbitals (12 atoms, 10 k-points, spin-polarised, light settings): 19 s on 4 vCPUs (Intel Xeon).", "r²SCAN+rVV10 single point with independent-particle optics (12 atoms, 320 k-points, 160-point k-mesh for the optics, 194 bands, k·p interpolation between the k-points, spin-polarised): 2.5 min on 16 vCPUs (Intel Xeon).", "r²SCAN+rVV10 single point with independent-particle optics (12 atoms, 320 k-points, 1 k-point for the optics, 50 empty bands, spin-polarised): 2.2 min on 16 vCPUs (Intel Xeon).", "Together these used 2.4 vCPU-hours."]}}